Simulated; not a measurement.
{"formula": "C9H16B10N2", "space_group": "P-1", "property": "orbital make-up of the electronic states", "method": {"name": "r²SCAN+rVV10, with Löwdin's projections of the states", "program": "our DFT code", "known_error": "In our tests on 61 crystals, our DFT code and VASP agreed within 0.05 eV on a centre and 1 point on a share nine times in ten, but another choice of orbitals often changes a share by 10 to 60% of itself, and typically moves a centre by 0.1 eV, or by 0.3 for an early metal's d and 0.7 for a metal's p."}, "notes": ["Our DFT code projects the states on free atoms' orbitals, made orthogonal by Löwdin's method, and our own script averages over energy, so counts and shares are approximate.", "A shell's centre is the mean energy of the middle 80% of its filled states, over all its element's atoms, and its marks are the means around their 10% and 90% points. Its count includes its share of the bonds, so a formally empty shell has one too.", "What a shell has below the lowest energy that is counted, as in the 2s bands of N, O and F, is left out, so its count can be short.", "Energies are from the valence-band top, and states are counted down to −12 eV. A shell may have gaps between its marks, so its centre is a mean and needn't be a level. Weight in a distant band can pull a mark far out, and the centre too.", "The shares of the highest filled and the lowest empty state are means over any states that are degenerate with them. Those within 0.3 eV can differ, since a flatter band nearby can outweigh that state.", "The rest of the states lies in shells that aren't named, such as most elements' outer s, or in no orbital, as between the atoms.", "The remaining notes are on the crystal's structure and ground state.", "In a crystal of molecules, the gap in r²SCAN+rVV10 was typically 35 to 45% narrower than by G₀W₀ in our tests."], "values": {"filled_shells": {"C 2p": {"electrons_per_atom": 2.8, "centre_eV": -4.91, "lower_mark_eV": -9.5, "upper_mark_eV": -0.7}, "H 1s": {"electrons_per_atom": 0.8, "centre_eV": -4.69, "lower_mark_eV": -8.6, "upper_mark_eV": -2.5}, "B 2p": {"electrons_per_atom": 2.1, "centre_eV": -4.36, "lower_mark_eV": -9.3, "upper_mark_eV": -2.3}, "N 2p": {"electrons_per_atom": 3.6, "centre_eV": -4.5, "lower_mark_eV": -9.8, "upper_mark_eV": -0.8}}, "shares_within_0.3_eV_of_the_valence_band_top_percent": {"C 2p": 81, "N 2p": 16, "B 2p": 2, "the rest": 1}, "shares_within_0.3_eV_of_the_conduction_band_bottom_percent": {"C 2p": 77, "N 2p": 10, "B 2p": 6, "H 1s": 1, "the rest": 6}, "shares_of_the_highest_filled_state_percent": {"C 2p": 67, "N 2p": 28, "B 2p": 3, "the rest": 1}, "shares_of_the_lowest_empty_state_percent": {"C 2p": 74, "N 2p": 10, "B 2p": 8, "H 1s": 1, "the rest": 6}}, "structure": {"cell": {"a": 7.094, "b": 8.97, "c": 10.859, "alpha": 86.23, "beta": 76.58, "gamma": 77.81}, "sites": [["C", "2i", 0.0454, 0.3297, 0.2685], ["C", "2i", 0.0727, 0.6937, 0.916], ["C", "2i", 0.0749, 0.3238, 0.4597], ["C", "2i", 0.0754, 0.336, 0.1369], ["C", "2i", 0.1326, 0.7021, 0.6555], ["C", "2i", 0.2472, 0.728, 0.8396], ["C", "2i", 0.281, 0.7325, 0.7084], ["C", "2i", 0.3755, 0.9684, 0.2482], ["C", "2i", 0.3909, 0.627, 0.3017], ["H", "2i", 0.0122, 0.0053, 0.355], ["H", "2i", 0.0532, 0.6903, 1.0181], ["H", "2i", 0.0502, 0.6742, 0.2583], ["H", "2i", 0.1304, 0.3268, 0.5438], ["H", "2i", 0.2108, 0.3627, 0.0785], ["H", "2i", 0.1853, 0.9435, 0.0833], ["H", "2i", 0.2462, 0.4098, 0.8033], ["H", "2i", 0.2824, 0.0791, 0.7081], ["H", "2i", 0.3597, 0.7513, 0.8842], ["H", "2i", 0.3377, 0.993, 0.4833], ["H", "2i", 0.3691, 0.0894, 0.2305], ["H", "2i", 0.3768, 0.1094, 0.9548], ["H", "2i", 0.4169, 0.7597, 0.6517], ["H", "2i", 0.3904, 0.5068, 0.3203], ["H", "2i", 0.4241, 0.602, 0.0689], ["H", "2i", 0.4263, 0.3508, 0.5324], ["B", "2i", 0.1612, 0.9156, 0.3231], ["B", "2i", 0.1824, 0.7328, 0.2639], ["B", "2i", 0.2376, 0.7518, 0.413], ["B", "2i", 0.2653, 0.8772, 0.1609], ["B", "2i", 0.3576, 0.9073, 0.401], ["B", "2i", 0.3949, 0.319, 0.7735], ["B", "2i", 0.408, 0.6891, 0.1498], ["B", "2i", 0.4159, 0.1367, 0.7131], ["B", "2i", 0.4729, 0.1547, 0.8617], ["B", "2i", 0.4991, 0.7182, 0.3887], ["N", "2i", 0.111, 0.7036, 0.5311], ["N", "2i", 0.1727, 0.3448, 0.3442]], "relaxed_in": "r²SCAN+rVV10", "starting_structure": "a measured one from the Crystallography Open Database"}, "ground_state": {"method": "r²SCAN+rVV10", "program": "our DFT code", "energy_above_hull_meV_per_atom": 213, "magnetic_order": "none"}, "run_times": {"this_property": ["Our DFT code, r²SCAN+rVV10 single point with density of states (74 atoms, 36 k-points, 336-point k-mesh for the density of states): 3.4 min on 16 vCPUs (Intel Xeon)."]}}